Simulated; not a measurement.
{"formula": "CrRh6Al", "space_group": "P4/mmm", "property": "magnetocrystalline anisotropy and orbital moments", "method": {"name": "r²SCAN with spin–orbit coupling, in the projected form, by second variation, summed by tetrahedra", "program": "dft", "known_error": "On 20 ferromagnetic metals in our tests, given their measured structures and orders, it had the measured easy direction for 16 and the anisotropy constant within a factor of two for 10, but another order can reverse its sign. r²SCAN has no unique form for spins that can tilt. On 60 random magnets with small cells, in the DFT code but with smearing, older PAW data and coarser k-meshes, the spin–orbit part in its multicollinear form, which we trust less, differed from the projected form's by a median of 21%, and had the other sign for 6. In the projected form, second variation came within 10% of self-consistent runs for 56 of the 58 of those that had both."}, "notes": ["In the calculated order, spins are opposed in all of the Cr–Cr pairs at 3.79 Å and in none at 5.35 Å. The real crystal's pattern can be another.", "The anisotropy is for 0 K, and includes the dipolar energy. We haven't tested the orbital moments against measurements.", "An element's sites are numbered as they come in the structure.", "The remaining notes are on the crystal's structure and ground state.", "r²SCAN puts the magnetic metals Cr, Fe and Co too low in energy beside many of their compounds, so one that has been made can seem unstable, most of all where that element is among its competing phases.", "r²SCAN can give a metal moments that are too large, or that the real one lacks, and can choose the wrong order."], "values": {"anisotropy_constant_MJ_per_m3": 0.32, "anisotropy_energy_meV_per_magnetic_atom": 0.22, "easy_axis": "c", "direction_is_clear_of_the_k_point_error": true, "orbital_moments_μB": {"spins along c": {"Cr": 0.011, "Rh1": 0.012}, "spins along a": {"Cr": 0.017, "Rh1": 0.005}}}, "structure": {"cell": {"a": 5.351, "c": 3.789}, "sites": [["Cr", "1a", 0, 0, 0], ["Rh", "2f", 0, 0.5, 0], ["Rh", "4k", 0.2472, 0.2472, 0.5], ["Al", "1c", 0.5, 0.5, 0]], "relaxed_in": "r²SCAN", "starting_structure": "a calculated one from the Alexandria database"}, "ground_state": {"method": "r²SCAN", "program": "dft", "energy_above_hull_meV_per_atom": 44, "magnetic_order": "antiferromagnetic"}, "notes_on_the_results": {"notes": ["Spin–orbit coupling is added to the collinear state by second variation. In r²SCAN the spin moments within atomic spheres are Cr ±2.45 μB.", "The easy axis is c. Spins at right angles to it, along a, cost 0.219 meV per magnetic atom more, so K = 0.324 MJ/m³, to within about 0.029 from the k-points and how they are summed.", "In meV per magnetic atom, the energy along a less that along c is made of +0.221 from spin–orbit coupling in second variation with smearing, +0.018 from removing the smearing and −0.020 from the dipolar fields between the atoms (without a sample's shape). Half the change in each element's spin–orbit energy is Cr −0.105, Rh +0.342, Al −0.002. That splits what two elements cause together equally between them, and would add up to the first part if second order were exact.", "Orbital moments are means over a site's atoms, projected on orthogonalised (Löwdin) atomic orbitals, in second variation, and positive where parallel to the atom's spin.", "The dipolar part is summed over the spin density of the run without spin–orbit coupling. It leaves out each atom's field on itself, taking an atom to be all the points that lie nearest to it.", "In its projected form, r²SCAN sees the spin density only along the direction that is being tested, so a tilt of the spins away from that direction has no exchange field.", "The finest k-mesh has 6,615 points. The directions' energies are summed on it by tetrahedra, which have no smearing but converge more slowly with the k-mesh. The density, the spin and orbital moments and the elements' shares have a Gaussian smearing of 0.1 eV. The PAW data and the cutoff, of 528 eV, are the defaults of the DFT code."]}, "run_times": {"this_property": ["r²SCAN single point (16 atoms, 245 k-points, spin-polarised): 43 s on 8 vCPUs (Intel Xeon).", "NumPy and SciPy, dipolar sum over the spin density: 14 s on 8 vCPUs (Intel Xeon).", "r²SCAN single point with force-theorem magnetic anisotropy, continued from the converged state, 2 runs (16 atoms, 245 k-points, spin-polarised): 11 min (1,960-point k-mesh for the non-self-consistent bands) and 20 min (6,615-point k-mesh for the non-self-consistent bands) on 8 vCPUs (Intel Xeon).", "Together these used 4.3 vCPU-hours."]}}